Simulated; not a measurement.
{"property": "XPS core-level shifts at a defect", "host": "wurtzite AlN", "formula": "AlN", "space_group": "P6_3mc", "defect": "Mg on a site of Al next to Ti on a site of Al", "symbol": "Mg_Al–Ti_Al(0)", "charge": 0, "series": ["Core-level shifts of Mg in wurtzite AlN", "Core-level shifts of Ti in wurtzite AlN", "Core-level shifts of the host's atoms around a guest on a site of Al next to Ti on a site of Al in wurtzite AlN"], "method": "Every value is calculated by DFT, and not measured, in the plane-wave PAW program VASP 6.6.1. The cell has 160 sites, on a lattice from r²SCAN in our DFT code, with one mean-value k-point, a cutoff of 410 eV and the PAW files Al_GW, Mg_GW, N and Ti_sv. The start is the lowest state of this charge in an earlier search of many sites, shapes and spins, in r²SCAN and HSE06. Its relaxation is in the meta-GGA r²SCAN, as a closed shell. That state's bonds, charges and core levels are used to choose at most three atoms, within 5.5 Å of the defect. On that structure, r²SCAN, the screened hybrid HSE06 and the GGA PBEsol give each one's binding energy as the difference of two total energies (ΔSCF), without and with a whole core hole. Its electron leaves the cell, the valence electrons relax, and the atoms and the other core electrons are held. The hole has no spin, and there is no spin–orbit coupling. Such an energy holds a constant of the PAW file, so only its shift is given, from a reference in the same supercell. Our own code aligns each cell with the perfect one by its far atoms' core levels, and takes out the potential of a charged defect's images, as Kumagai and Oba's point charges (Phys. Rev. B 89, 195205) in the crystal's calculated static permittivity. Bader charges are from critic2, with the smooth valence density summed in the whole density's basins, so they can differ from all-electron ones. The warm-ups start from neutral atoms' density, which in a charged cell draws a harmless warning from VASP's mixer (BRMIX).", "definitions": "A positive shift is to a higher binding energy. It's that between two peaks of one sample, with one Fermi level, in the limit of few defects. A defect that moves the Fermi level also moves all the peaks together, which isn't counted. A charged defect's own potential is counted, with no screening by free carriers or by a nearby defect of the other sign. The initial-state part is from the Kohn–Sham core level in the ground state, and the screening part is the rest, which is negative where the electrons screen the hole better than at the reference. The final state is the one that an SCF with a closed shell reached, and there are no satellites, widths or intensities. Few atoms lie beside a dilute defect, so a shift doesn't show that its peak could be seen. A small v is a vacancy.", "lab_check": "This method missed its lab check, whose mark was a mean miss of 25%. On 36 shifts of a host's atom with one or two known bonds changed, r²SCAN's mean miss was 0.63 eV, or 56% of the measured shifts' mean size (59% in HSE06 and 52% in PBEsol). Of the 34 that were measured at 0.3 eV or more, it gave 33 the right sign and 1 almost no shift, but it gave the smaller shift of Si–H in silicon the wrong sign. All are lines of O, C, Si, Ge or As, so no metal's line was checked, and none was measured at a lone defect in a bulk crystal. They are of the same bond at a surface, at an interface or in a film, where its strain, screening and charge differ. Our shift was too large in 13 of the 14 where our defect was charged (mostly O–H), and too small in 15 of the 22 where it was neutral. On 6 shifts between two forms of a guest, mostly in heavily doped or implanted samples, r²SCAN's mean miss was 2.55 eV (89%), with every sign right. Most of that miss is from two shifts in SiO₂ between forms of opposite charge, which it made about 2.5 times too large.", "known_error": "In our tests in r²SCAN, a cell about twice as large moved 35 shifts at 16 charged defects by a mean 0.02 eV (1.5% of their mean size) and at most 0.08, and 12 shifts at 6 neutral ones by a mean 0.04 eV (6%) and at most 0.15, at a deep defect in silicon. A cutoff of 600 eV with harder PAW files for the light elements moved 20 shifts by a mean 0.01 eV (0.7%). Like atoms' core levels in the perfect cells differ by up to 0.04 eV, and mostly by under 0.01, so a shift of under 0.1 eV means little. Searching 61 defects again, with three times the random moves, found a lower state at 7 of their 183 stable charges (4%).", "notes": ["In our test on one pair of gas molecules, the frozen core of this PAW file for Mg made the Mg 2p shift 13% larger than all-electron ΔSCF's in PySCF."], "lines": [{"line": "Mg 2p", "atom": "Mg1", "which": "the defect's own Mg", "neighbours_in_r²SCAN": "4 N at 2.01 to 2.07 Å", "Bader_charge_in_r²SCAN_e": 1.61, "against": "the line of Mg_Al(-1) in the same crystal", "shift_eV": {"r²SCAN": 0.65, "HSE06": 0.66, "PBEsol": 0.63}, "agreement_between_methods": "The three methods agree on the sign. They span 0.03 eV, or 5% of their mean size.", "parts_in_r²SCAN_eV": {"initial_state": 0.67, "screening": -0.02}, "alignment_and_images_included_in_r²SCAN_eV": 0.44, "reference_sites_in_r²SCAN": [{"neighbours": "4 N at 2.02 to 2.05 Å", "Bader_charge_e": 1.61}]}, {"line": "Ti 2p", "atom": "Ti2", "which": "the defect's own Ti", "neighbours_in_r²SCAN": "4 N at 1.87 to 1.94 Å", "Bader_charge_in_r²SCAN_e": 1.99, "against": "the line of Ti_Al(+1) in the same crystal", "shift_eV": {"r²SCAN": -0.65, "HSE06": -0.66, "PBEsol": -0.62}, "agreement_between_methods": "The three methods agree on the sign. They span 0.04 eV, or 6% of their mean size.", "parts_in_r²SCAN_eV": {"initial_state": -0.68, "screening": 0.03}, "alignment_and_images_included_in_r²SCAN_eV": -0.43, "reference_sites_in_r²SCAN": [{"neighbours": "4 N at 1.92 to 1.93 Å", "Bader_charge_e": 2.0}]}, {"line": "N 1s", "atom": "N3", "which": "the N whose bonds the defect changes most, or one of several such, which is on or near a site of its own, 1.9 Å from the nearest part of the defect", "neighbours_in_r²SCAN": "1 Ti at 1.87 Å, 2 Al at 1.88 Å and 1 Mg at 2.07 Å", "Bader_charge_in_r²SCAN_e": -2.04, "against": "the line of N in the perfect crystal", "shift_eV": {"r²SCAN": -0.11, "HSE06": -0.09, "PBEsol": -0.1}, "agreement_between_methods": "The three methods don't settle the sign, as at least one is within 0.1 eV of zero. They span 0.02 eV.", "parts_in_r²SCAN_eV": {"initial_state": 0.24, "screening": -0.35}, "alignment_and_images_included_in_r²SCAN_eV": 0.01, "reference_sites_in_r²SCAN": [{"neighbours": "4 Al at 1.89 to 1.90 Å", "Bader_charge_e": -2.4}]}], "structure_in_r²SCAN": {"shape": "One Mg lies on a 4-fold site of Al, with 4 N at 2.01 to 2.07 Å. One Ti lies on a 4-fold site of Al, with 4 N at 1.87 to 1.94 Å. Those two atoms are 3.13 Å apart.", "largest_force_eV_per_Å": 0.03, "triplet_above_the_closed_shell_at_this_structure_and_k_point_eV": 4.32, "nearest_and_most_shifted_atoms": {"columns": "atom, x, y and z (Å from the defect's middle), Bader charge (e), and initial-state shift (eV; Al 2p, Mg 2p, N 1s and Ti 2p) from its own site in the perfect crystal, or for one of the defect's own atoms from its reference", "rows": ["Mg1 0.795 0.460 1.265 +1.61 +0.67", "Ti2 -0.795 -0.460 -1.264 +1.99 -0.68", "N3 -0.900 -0.521 0.604 -2.04 +0.24", "N4 -2.384 0.470 -1.837 -2.14 +0.57", "N5 -0.784 -2.304 -1.836 -2.15 +0.57", "N6 0.815 0.470 -1.810 -2.15 +0.52", "N7 2.436 -0.521 0.637 -2.37 -0.73", "N8 0.769 2.372 0.638 -2.37 -0.73", "N9 0.765 0.442 3.296 -2.37 -0.66", "N10 -0.779 -0.451 -4.273 -2.40 +0.31", "Al11 0.768 2.232 3.768 +2.40 -0.24", "Al12 2.317 -0.449 3.768 +2.40 -0.24", "Al13 0.791 0.457 -3.731 +2.40 +0.23", "Al14 -0.781 -2.268 -3.753 +2.40 +0.22", "Al15 -2.354 0.455 -3.753 +2.40 +0.22", "Al16 0.783 2.296 -1.204 +2.40 -0.09", "Al17 3.886 0.432 1.266 +2.40 -0.28"]}, "references": {"Mg_Al(-1)": "One Mg lies on a 4-fold site of Al, with 4 N at 2.02 to 2.05 Å.", "Ti_Al(+1)": "One Ti lies on a 4-fold site of Al, with 4 N at 1.92 to 1.93 Å."}, "primitive_cell_Å": ["3.1071 0.0000 0.0000", "-1.5536 2.6908 0.0000", "0.0000 0.0000 4.9789"], "supercell_matrix": [[-4, 0, 0], [1, -2, 2], [2, 5, 0]], "nearest_image_Å": 12.4}, "run_times": ["r²SCAN relaxation in VASP, with core levels and a triplet's single point, 3 runs (160 atoms): 443 to 629 s each on 16 vCPUs (AMD EPYC).", "r²SCAN relaxation of the perfect cell in VASP, with core levels (160 atoms): 205 s on 16 vCPUs (AMD EPYC).", "r²SCAN single point in VASP, and its Bader charges in critic2, 4 runs (160 atoms): 155 to 282 s each on 16 vCPUs (AMD EPYC, Intel Xeon).", "r²SCAN single points without a core hole and with each, in VASP, from a semilocal warm-up, 4 runs (160 atoms): 313 to 1,771 s each on 16 vCPUs (AMD EPYC).", "HSE06 single point without a core hole, in VASP, from a semilocal warm-up, 4 runs (160 atoms): 527 to 627 s each on 16 vCPUs (AMD EPYC, Intel Xeon).", "HSE06 single point with a core hole, in VASP, from a semilocal warm-up, 6 runs (160 atoms): 400 to 1,757 s each on 16 vCPUs (AMD EPYC, Intel Xeon).", "PBEsol single points without a core hole and with each, in VASP, from a semilocal warm-up, 4 runs (160 atoms): 100 to 727 s each on 16 vCPUs (AMD EPYC, Intel Xeon).", "PBEsol single point without a core hole, in VASP, from a semilocal warm-up (160 atoms): 59 s on 16 vCPUs (Intel Xeon)."]}